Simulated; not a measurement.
{"material": "WSTe on Mo₀.₂₅W₀.₇₅Se₂", "family": "stacked monolayers of transition-metal dichalcogenides", "design": {"first": "Mo0.25W0.75Se2", "second": "WSTe"}, "what": "The band offsets of one monolayer on another. The barrier for an electron is the second sheet's conduction edge less the first's, and for a hole the first's valence edge less the second's. Where a sheet's two faces are of different elements, the one named last faces the other sheet. A polar sheet's free structure may be given either way up. No sheet's stability was tested. Structures are Cartesian, in Å.", "method": "Each free sheet is relaxed in r²SCAN+rVV10 within its structure type, after a rough relaxation in PBEsol. Its band edges against the vacuum are HSE06's, with r²SCAN's shift by spin–orbit coupling. A slightly strained common cell, relaxed in r²SCAN+rVV10, adds the dipole that joining makes. It stands for a twisted or incommensurate stack, on which the spacing and binding depend. The sheets' mixing of states and screening of each other are left out, as are excitons, and an alloy is one ordered cell. All is in VASP, without spin polarisation.", "check_against_measurements": {"summary": "Five measured barriers for electrons, all between dichalcogenides of Mo, W or Pt, were missed by 0.07 eV on average, and the difference between two that share a sheet by 0.13 eV, against 0.29 for predicting no change. Three are differences of excitons' energies that neglect their binding, so are probably too small (Baranowski 2017, Catanzaro 2023, Zhao 2024), one is converted from a valence offset (Li 2021, with Goryca 2019's gaps), and the only one from tunnelling spectra was missed by 0.26 eV (Zhang 2025). No polar sheet, no sheet of Zr, Hf or Pd, and no gap or binding energy was checked.", "properties": {"barrier for electrons": {"bar": "missed, with only five measured junctions and four independent changes, where it asks for six of each (their error in a change was 0.13 eV, against 0.29 for predicting none)", "least_change_taken_as_resolved": "0.3 eV"}}, "failed": {"barrier for holes": "an error in a change of 1.12 eV, against a bar of 0.35 and 1.07 for predicting no change, mostly through three doubtful measurements among nine"}}, "first": {"name": "Mo0.25W0.75Se2", "formula": "MoW3Se8", "structure_type": "trigonal prisms, with the metals ordered in a 2×2 cell", "edges_against_the_facing_vacuum_eV": {"r2SCAN": {"valence": -5.37, "conduction": -3.743}, "HSE06": {"valence": -5.562, "conduction": -3.591}, "HSE06_with_spin_orbit_shift": {"valence": -5.36, "conduction": -3.618}}, "edges_in_this_cell's_zone": ["K", "K"], "gap_eV": 1.741, "least_direct_gap_eV": 1.741, "vacuum_rise_from_far_to_facing_side_eV": -0.0, "before_relaxing": {"symbols": ["Se", "Mo", "Se", "Se", "W", "Se", "Se", "W", "Se", "Se", "W", "Se"], "cell": [[6.7072, 0.0, 0.0], [-3.3536, 5.808606, 0.0], [0.0, 0.0, 17.349461]], "positions": [[-0.0, 1.936202, 7.0], [0.0, 0.0, 8.674731], [-0.0, 1.936202, 10.349461], [-1.6768, 4.840505, 7.0], [-1.6768, 2.904303, 8.674731], [-1.6768, 4.840505, 10.349461], [3.3536, 1.936202, 7.0], [3.3536, 0.0, 8.674731], [3.3536, 1.936202, 10.349461], [1.6768, 4.840505, 7.0], [1.6768, 2.904303, 8.674731], [1.6768, 4.840505, 10.349461]]}, "relaxed": {"symbols": ["Se", "Mo", "Se", "Se", "W", "Se", "Se", "W", "Se", "Se", "W", "Se"], "cell": [[6.612208, 0.0, 0.0], [-3.306104, 5.72634, 0.0], [0.0, 0.0, 17.330514]], "positions": [[-0.0, 1.909514, 7.0], [-0.0, 0.0, 8.665257], [-0.0, 1.909514, 10.330514], [-1.652416, 4.771583, 7.0], [-1.647469, 2.866394, 8.665257], [-1.652416, 4.771583, 10.330514], [3.306104, 1.90878, 7.003111], [-0.0, 5.719893, 8.665257], [3.306104, 1.90878, 10.327403], [1.652416, 4.771583, 7.0], [1.647469, 2.866394, 8.665257], [1.652416, 4.771583, 10.330514]]}}, "second": {"name": "WSTe", "formula": "WTeS", "structure_type": "trigonal prisms, like MoS₂", "edges_against_the_facing_vacuum_eV": {"r2SCAN": {"valence": -4.419, "conduction": -3.064}, "HSE06": {"valence": -4.64, "conduction": -2.903}, "HSE06_with_spin_orbit_shift": {"valence": -4.597, "conduction": -2.948}}, "edges_in_this_cell's_zone": ["0.06 Å⁻¹ from Γ", "K"], "gap_eV": 1.649, "least_direct_gap_eV": 1.746, "vacuum_rise_from_far_to_facing_side_eV": -1.481, "before_relaxing": {"symbols": ["S", "W", "Te"], "cell": [[3.1702, 0.0, 0.0], [-1.5851, 2.745474, 0.0], [0.0, 0.0, 17.635568]], "positions": [[0.0, 1.830316, 7.0], [0.0, 0.0, 8.583144], [0.0, 1.830316, 10.635568]]}, "relaxed": {"symbols": ["S", "W", "Te"], "cell": [[3.349885, 0.0, 0.0], [-1.674943, 2.901086, 0.0], [0.0, 0.0, 17.371237]], "positions": [[-0.0, 1.934057, 7.0], [-0.0, 0.0, 8.476005], [-0.0, 1.934057, 10.371237]]}}, "alignment": "type II, with electrons in Mo₀.₂₅W₀.₇₅Se₂ and holes in WSTe, 1.09 eV apart", "barriers_from_first_into_second_eV": {"electron": 0.559, "hole": -0.651}, "stack": {"principal_strains": [[0.0277, 0.0277], [-0.0255, -0.0255]], "spacing_A": 3.748, "rigid_binding_meV_per_A2": 18.3, "rise_of_second_sheet_by_the_dipole_eV": -0.112, "before_relaxing": {"symbols": ["Se", "Mo", "Se", "Se", "W", "Se", "Se", "W", "Se", "Se", "W", "Se", "Se", "Mo", "Se", "Se", "W", "Se", "Se", "W", "Se", "Se", "W", "Se", "Se", "Mo", "Se", "Se", "W", "Se", "Se", "W", "Se", "Se", "W", "Se", "S", "W", "Te", "S", "W", "Te", "S", "W", "Te", "S", "W", "Te", "S", "W", "Te", "S", "W", "Te", "S", "W", "Te", "S", "W", "Te", "S", "W", "Te", "S", "W", "Te", "S", "W", "Te", "S", "W", "Te", "S", "W", "Te"], "cell": [[11.769587, 0.0, 0.0], [5.884795, 10.192762, 0.0], [0.0, 0.0, 24.130751]], "positions": [[1.962352, 0.0, 7.0], [0.0, 0.0, 8.665257], [1.962352, 0.0, 10.330514], [4.903618, 1.69814, 7.0], [2.94571, 1.693056, 8.665257], [4.903618, 1.69814, 10.330514], [7.846392, 6.795175, 7.003111], [5.878168, 0.0, 8.665257], [7.846392, 6.795175, 10.327403], [10.788412, 8.494622, 7.0], [8.830504, 8.499706, 8.665257], [10.788412, 8.494622, 10.330514], [7.847146, 3.397587, 7.0], [5.884794, 3.397587, 8.665257], [7.847146, 3.397587, 10.330514], [10.788412, 5.095728, 7.0], [8.830504, 5.090644, 8.665257], [10.788412, 5.095728, 10.330514], [7.846391, 0.0, 7.003111], [11.762962, 3.397587, 8.665257], [7.846391, 0.0, 10.327403], [10.788411, 1.699447, 7.0], [8.830504, 1.704531, 8.665257], [10.788411, 1.699447, 10.330514], [13.73194, 6.795175, 7.0], [11.769588, 6.795175, 8.665257], [13.73194, 6.795175, 10.330514], [4.903618, 8.493315, 7.0], [14.715298, 8.488231, 8.665257], [4.903618, 8.493315, 10.330514], [1.961598, 3.397587, 7.003111], [5.878169, 6.795175, 8.665257], [1.961598, 3.397587, 10.327403], [4.903618, 5.097035, 7.0], [2.94571, 5.102119, 8.665257], [4.903618, 5.097035, 10.330514], [13.437617, 8.27194, 17.130751], [14.795647, 9.578704, 15.654746], [13.437617, 8.27194, 13.759514], [12.532264, 5.135705, 17.130751], [13.890293, 6.442469, 15.654746], [12.532264, 5.135705, 13.759514], [11.626911, 1.999471, 17.130751], [12.98494, 3.306235, 15.654746], [11.626911, 1.999471, 13.759514], [10.268882, 7.487881, 17.130751], [11.626912, 8.794645, 15.654746], [10.268882, 7.487881, 13.759514], [9.363529, 4.351647, 17.130751], [10.721558, 5.658411, 15.654746], [9.363529, 4.351647, 13.759514], [8.458176, 1.215412, 17.130751], [9.816205, 2.522176, 15.654746], [8.458176, 1.215412, 13.759514], [7.100147, 6.703823, 17.130751], [8.458176, 8.010586, 15.654746], [7.100147, 6.703823, 13.759514], [6.194794, 3.567588, 17.130751], [7.552823, 4.874352, 15.654746], [6.194794, 3.567588, 13.759514], [5.289441, 0.431353, 17.130751], [6.64747, 1.738117, 15.654746], [5.289441, 0.431353, 13.759514], [3.931412, 5.919764, 17.130751], [5.289441, 7.226528, 15.654746], [3.931412, 5.919764, 13.759514], [3.026059, 2.783529, 17.130751], [4.384088, 4.090293, 15.654746], [3.026059, 2.783529, 13.759514], [8.0055, 9.840057, 17.130751], [3.478735, 0.954059, 15.654746], [8.0055, 9.840057, 13.759514], [16.606352, 9.055998, 17.130751], [0.31, 0.17, 15.654746], [16.606352, 9.055998, 13.759514]]}, "relaxed": {"symbols": ["Se", "Mo", "Se", "Se", "W", "Se", "Se", "W", "Se", "Se", "W", "Se", "Se", "Mo", "Se", "Se", "W", "Se", "Se", "W", "Se", "Se", "W", "Se", "Se", "Mo", "Se", "Se", "W", "Se", "Se", "W", "Se", "Se", "W", "Se", "S", "W", "Te", "S", "W", "Te", "S", "W", "Te", "S", "W", "Te", "S", "W", "Te", "S", "W", "Te", "S", "W", "Te", "S", "W", "Te", "S", "W", "Te", "S", "W", "Te", "S", "W", "Te", "S", "W", "Te", "S", "W", "Te"], "cell": [[11.769587, 0.0, 0.0], [5.884795, 10.192762, 0.0], [0.0, 0.0, 24.46032]], "positions": [[1.964793, -6e-06, 7.0], [-0.000691, -0.000139, 8.63472], [1.964176, 0.002487, 10.266064], [4.902198, 1.695787, 7.000571], [2.946526, 1.692479, 8.635475], [4.902327, 1.697962, 10.272626], [7.84651, 6.795265, 7.004279], [5.876881, 0.000562, 8.635196], [7.849868, 6.795227, 10.264372], [10.787048, 8.49695, 7.000544], [8.832334, 8.501961, 8.63527], [10.789224, 8.500047, 10.271776], [7.849952, 3.397658, 7.000649], [5.885103, 3.397583, 8.635721], [7.849999, 3.397025, 10.273653], [10.787119, 5.093406, 7.000759], [8.831903, 5.089275, 8.635318], [10.78672, 5.094217, 10.273895], [7.846372, -0.000179, 7.004626], [11.760277, 3.397896, 8.636343], [7.845649, -0.000971, 10.268392], [10.787232, 1.701505, 7.000322], [8.830652, 1.705869, 8.635506], [10.782934, 1.700979, 10.269882], [13.734646, 6.79508, 7.000762], [11.769972, 6.795287, 8.637091], [13.735418, 6.7935, 10.274075], [16.672005, 8.491075, 7.000102], [14.715846, 8.485673, 8.635977], [16.672304, 8.487589, 10.267409], [13.73113, 3.397642, 7.004653], [5.876896, 6.794221, 8.635285], [13.728698, 3.398458, 10.268152], [4.902228, 5.09947, 7.000574], [14.715919, 5.102993, 8.636061], [4.904019, 5.096958, 10.272367], [13.437742, 8.271823, 17.458583], [14.795196, 9.579259, 15.952086], [13.437353, 8.272656, 14.016209], [12.532445, 5.136608, 17.45788], [13.889704, 6.442569, 15.951667], [12.533024, 5.135479, 14.015245], [11.626008, 1.999678, 17.459522], [12.985699, 3.306772, 15.952751], [11.630766, 2.000485, 14.020628], [10.269881, 7.487615, 17.458457], [11.627143, 8.794166, 15.951364], [10.267083, 7.485053, 14.018249], [9.364231, 4.352071, 17.459408], [10.721179, 5.657468, 15.951117], [9.363293, 4.351456, 14.01586], [8.458214, 1.214694, 17.458803], [9.816611, 2.52329, 15.952013], [8.459806, 1.217266, 14.016877], [7.098608, 6.704215, 17.459085], [8.457857, 8.008652, 15.954698], [7.096575, 6.703954, 14.021564], [6.193698, 3.567781, 17.45905], [7.552404, 4.873889, 15.952209], [6.193558, 3.567655, 14.015806], [5.291126, 0.430549, 17.458628], [6.647654, 1.738224, 15.951005], [5.289849, 0.428812, 14.017106], [3.930841, 5.920274, 17.458549], [5.288129, 7.22732, 15.953267], [3.929287, 5.921993, 14.017353], [3.026386, 2.785059, 17.45926], [4.384148, 4.090655, 15.951882], [3.028071, 2.782008, 14.018086], [8.005398, 9.838817, 17.46032], [3.480141, 0.953818, 15.953785], [8.006324, 9.837487, 14.024607], [16.605458, 9.055772, 17.459923], [0.310609, 0.170766, 15.955513], [16.606431, 9.059442, 14.023187]]}}, "run_times": ["r²SCAN+rVV10 relaxation of a free sheet in VASP, on 5×5 k-points (12 atoms): 1,247 s on 16 vCPUs (Intel Xeon).", "r²SCAN and HSE06 bands of a free sheet in VASP, on 6×6 k-points (12 atoms): 261 s on 60 vCPUs (Intel Xeon).", "r²SCAN bands of a free sheet with spin–orbit coupling in VASP, on 6×6 k-points (12 atoms): 199 s on 60 vCPUs (Intel Xeon).", "r²SCAN+rVV10 relaxation of a free sheet in VASP, on 10×10 k-points (3 atoms): 247 s on 16 vCPUs (Intel Xeon).", "r²SCAN and HSE06 bands of a free sheet in VASP, on 18×18 k-points (3 atoms): 421 s on 16 vCPUs (AMD EPYC).", "r²SCAN bands of a free sheet with spin–orbit coupling in VASP, on 36×36 k-points (3 atoms): 406 s on 16 vCPUs (Intel Xeon).", "r²SCAN+rVV10 search for the stack's spacing in VASP, on 2×2 k-points (75 atoms): 3,052 s on 60 vCPUs (AMD EPYC).", "r²SCAN+rVV10 relaxation of the stack in VASP, on 2×2 k-points (75 atoms): 1,446 s on 60 vCPUs (AMD EPYC).", "r²SCAN+rVV10 energy and dipole of the stack in VASP, on 2×2 k-points (75 atoms): 744 s on 60 vCPUs (AMD EPYC).", "r²SCAN+rVV10 energy and dipole of the stack's lower sheet in VASP, on 2×2 k-points (36 atoms): 326 s on 60 vCPUs (AMD EPYC).", "r²SCAN+rVV10 energy and dipole of the stack's upper sheet in VASP, on 2×2 k-points (39 atoms): 232 s on 60 vCPUs (Intel Xeon)."]}